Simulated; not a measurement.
{"formula": "Mg2Nb2O7", "space_group": "P-1", "property": "band gap under pressure", "method": {"name": "r²SCAN, from cells of slightly less and more volume with the shape and atoms relaxed, at 0 K", "program": "dft", "known_error": "In our tests of r²SCAN on nine mostly stiff crystals without moments, the gap's dE/d ln V was on average 1.0 eV from the measured one and its dE/dP 7 meV per GPa, though a soft crystal's error per GPa can be many times that."}, "notes": ["The remaining notes are on the crystal's structure and ground state.", "In a wide-gap oxide of Ti, V, Nb, Ta, Mo or W, the gap in r²SCAN is typically 0 to 15% below the measured edge of absorption, by our tests."], "caution": "Some of these results are doubtful; see the notes after them.", "values": {"gap_slope_with_pressure_meV_per_GPa": null, "gap_slope_with_log_volume_eV": null, "least_direct_gap_slope_with_log_volume_eV": null, "hydrostatic_bulk_modulus_GPa": 81.6}, "structure": {"cell": {"a": 5.276, "b": 5.391, "c": 10.373, "alpha": 103.7, "beta": 95.19, "gamma": 100.25}, "sites": [["Mg", "2i", 0.0057, 0.2912, 0.0861], ["Mg", "2i", 0.0092, 0.2887, 0.5722], ["Nb", "2i", 0.3737, 0.3167, 0.8563], ["Nb", "2i", 0.4283, 0.2435, 0.3625], ["O", "2i", 0.1462, 0.4675, 0.7615], ["O", "2i", 0.1606, 0.0787, 0.9183], ["O", "2i", 0.1466, 0.0655, 0.4165], ["O", "2i", 0.2765, 0.5653, 0.5042], ["O", "2i", 0.291, 0.5966, 0.0227], ["O", "2i", 0.3356, 0.3664, 0.2194], ["O", "2i", 0.4418, 0.0598, 0.7056]], "relaxed_in": "r²SCAN", "starting_structure": "a guess, made by putting other elements into another crystal's structure, and relaxing or resizing it with learned potentials"}, "ground_state": {"method": "r²SCAN", "program": "dft", "energy_above_hull_meV_per_atom": 45, "band_gap_eV": 3.92, "magnetic_order": "none"}, "notes_on_the_results": {"notes": ["With 2% less and more volume (steps of 0.02 in ln V), and the shape and atoms relaxed, the pressure changes by +1.71 and −1.55 GPa, which is a bulk modulus of 81.6 GPa. Each 1% of volume changes a by 0.27%, b by 0.39% and c by 0.40%, and the angles too.", "The r²SCAN gap changes by +11 meV when squeezed and by +6 meV when stretched. Those make no single slope. The squeezed side alone gives a dE/d ln V of −0.53 eV and the stretched side 0.32, and neither counts as a result.", "The least direct gap changes by +20 meV when squeezed and by −5 meV when stretched. Those make no single slope. The squeezed side alone gives a dE/d ln V of −1.00 eV and the stretched side −0.25, and neither counts as a result.", "The remaining notes are on the crystal's structure and ground state.", "The crystal's relaxation moved far from the starting structure."]}, "run_times": {"this_property": ["r²SCAN relaxation in a fixed cell, 11 runs (22 atoms, 160 k-points): from 37 s to 1.9 min (both of those: 6 steps) on 16 vCPUs (Intel Xeon), summing to 10 min.", "r²SCAN single point with band energies, 3 runs (22 atoms, bands at 62 k-points): from 11 s (36 k-points) to 23 s (40 k-points) on 16 vCPUs (Intel Xeon), summing to 53 s.", "Together these used 3.0 vCPU-hours."]}}